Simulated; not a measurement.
{"material": "amorphous SiO₂/largely crystalline HfO₂ with an oxide layer of 50% Nb and 50% Zr", "family": "dipole layers between amorphous silica and largely crystalline hafnia", "design": {"dopant": "Nb", "codopant": "Zr", "share": 50}, "added_cations_1e14_per_cm2": {"Nb": 3.63, "Zr": 3.63}, "method": "Learned potentials made this structure. NEP89 quenched the two films, and PET-MAD relaxed them, and then, with every mass set to 25 u, melted the middle of the stack at 5000 K, held it at 3200 K for 4.5 ps, cooled it to 1400 K in 9 ps and then to 100 K, and relaxed it. r²SCAN at 500 eV (PAW, Γ point, dipole correction) then relaxed it for up to 12 steps, towards 0.12 eV/Å. Atoms tagged 0 stayed where the potentials put them, and those tagged 2 moved as one body. The undoped stacks' and crystalline oxides' values were calculated beforehand in the DFT code, with the same PAW files. A threshold shift is the vacuum step of a blank, which is the same stack with a layer of HfO₂, less this stack's.", "check_against_measurements": "This method missed its check: for six elements, differences between mean shifts were 0.32 V off, where 0.25 was allowed and predicting no change gives 0.44. That supports a large change's direction, and not its size. The other quantities are unchecked. No measured shift was compared for Nb. No measured shift was compared for Zr.", "limits": "There is no silicon channel, gate metal or fixed charge, and the layer was put at the interface by hand. The potentials have no explicit long-range electrostatics. PET-MAD's energies favour large dipoles more than r²SCAN's do, so it probably exaggerates differences between layers. The slab's free faces can set its gap. The melt's height is fixed by an assumed volume for each oxide, which the added thickness mostly repeats.", "note": "This is one small glass. Its step scatters from glass to glass by 0.6 to 1.2 V, depending on the layer, so only the mean of many is a prediction. A state's shares are as the DFT code divides it among the atoms, and another division would give other shares.", "zero_of_the_shifts": "The blank only adds HfO₂ to HfO₂, which should shift nothing, yet its vacuum step lies 0.26 ± 0.05 V from that of the stack with no layer, for an unknown cause. So the zero of these shifts is unsure by about that much, and those from the blank were mostly more negative than the measured ones. This layer's mean shift is negative from the blank and positive from the stack with no layer, so the calculation doesn't show which way it moves a threshold.", "threshold_shift_of_all_cells_V": {"mean": -0.132, "standard_error": 0.067, "cells": 126, "mean_from_the_stack_with_no_layer": 0.133}, "r2SCAN": {"vacuum_step_hafnia_less_silica_eV": -0.6, "slab_gap_eV": 3.284, "highest_filled_state_shares": {"O": 0.94, "Si": 0.0, "Hf": 0.03, "Nb": 0.0, "Zr": 0.02}, "lowest_empty_state_shares": {"O": 0.32, "Si": 0.0, "Hf": 0.07, "Nb": 0.59, "Zr": 0.02}, "threshold_shift_V": -0.35, "largest_force_left_eV_per_angstrom": 0.478, "dopants": {"Nb": {"effective_coordination_number": 4.68, "oxygen_bond_angstrom": 1.931, "share_of_its_oxygens_on_Si": 0.11, "share_of_its_oxygens_on_Hf": 0.67}, "Zr": {"effective_coordination_number": 5.74, "oxygen_bond_angstrom": 2.1, "share_of_its_oxygens_on_Si": 0.29, "share_of_its_oxygens_on_Hf": 0.57}}, "Si_O_Si_bridges": 44, "oxygens_on_one_Si": 8, "O_O_bonds": 0}, "structure_from_the_learned_potentials": {"cell_angstrom": [10.5, 10.5, 29.0], "elements": "O O O O Si O O Si O O O Si O O Si O O Si O O O O O O O O O O Si O Si O Si O O Si O Si O O O O Si O Si O O Si O O Si Si Si O O Si O O O O O Si Si O Si Si O Si Si Si O O O O O O O O O O Hf Hf Hf Hf Hf O Hf O O Hf Hf O O O O O O O O Hf O O O Hf Hf O Hf O O Hf Hf O Hf O O Hf O O O O O O Hf O O Hf Hf Hf O O Hf Hf Hf O Hf O O O O O O O O O O O O Nb O Nb O Zr O O Zr O O O O O O Nb O O O O Zr O Nb Zr", "tags": "01000010101100001000110010110110011101110110101010101000111111100011011021212121222121112212122222112212122111122221211112211211211122221111122111111111111111111111111111", "positions_angstrom": [[1.927, 1.31, 7.458], [6.923, 9.246, 11.692], [3.949, 4.829, 5.687], [0.362, 1.265, 5.337], [1.901, 1.433, 5.825], [4.692, 8.739, 5.203], [6.763, 6.325, 12.21], [2.369, 4.428, 5.817], [0.715, 3.244, 18.268], [0.579, 6.617, 7.261], [0.075, 6.473, 11.658], [6.014, 5.278, 13.338], [9.398, 4.539, 7.038], [5.057, 4.369, 7.888], [8.849, 8.543, 5.883], [2.846, 0.21, 5.311], [0.566, 9.137, 11.791], [0.757, 1.27, 8.574], [10.086, 7.746, 5.161], [2.122, 8.178, 5.682], [6.192, 10.331, 13.868], [7.217, 4.787, 14.294], [7.41, 8.107, 5.25], [7.438, 3.297, 8.263], [5.372, 2.874, 10.117], [5.612, 6.641, 6.496], [4.481, 8.098, 9.459], [2.254, 7.463, 10.615], [5.364, 5.053, 6.457], [8.62, 4.882, 11.089], [1.52, 2.791, 11.049], [6.166, 9.104, 7.321], [8.04, 3.655, 6.786], [0.5, 3.868, 11.688], [0.102, 5.136, 9.374], [8.838, 8.304, 9.06], [9.86, 1.13, 7.77], [1.452, 10.375, 11.105], [3.029, 3.327, 11.175], [0.959, 2.554, 9.535], [2.357, 2.89, 5.263], [8.229, 9.744, 9.467], [7.447, 5.953, 10.754], [6.804, 4.389, 5.976], [7.557, 3.534, 15.304], [1.598, 4.3, 7.272], [3.004, 9.862, 11.15], [5.981, 8.136, 6.013], [4.569, 1.521, 12.342], [1.528, 5.65, 5.062], [4.58, 2.924, 11.564], [9.491, 1.085, 6.183], [6.079, 3.856, 9.043], [8.904, 10.156, 5.731], [3.611, 9.394, 7.509], [0.962, 7.053, 5.743], [5.253, 4.105, 12.511], [10.355, 8.057, 9.555], [7.961, 7.188, 9.86], [0.962, 0.004, 9.572], [6.361, 5.209, 9.87], [6.976, 10.223, 10.393], [3.626, 8.322, 10.822], [8.875, 8.168, 7.457], [4.966, 9.235, 8.4], [0.256, 5.11, 7.776], [4.527, 8.082, 12.09], [10.209, 5.056, 10.946], [3.306, 9.262, 5.909], [0.686, 7.737, 10.885], [5.637, 10.332, 9.445], [8.444, 2.309, 5.963], [2.584, 6.584, 23.876], [2.59, 0.246, 20.282], [2.58, 1.335, 23.879], [1.695, 10.216, 13.962], [6.082, 9.025, 23.934], [9.567, 8.041, 20.011], [4.329, 1.375, 21.924], [2.64, 8.038, 19.843], [9.583, 5.213, 22.404], [4.332, 2.628, 23.509], [0.833, 7.877, 23.506], [9.336, 4.103, 18.214], [7.831, 7.878, 23.506], [7.957, 0.207, 18.463], [0.871, 6.748, 19.772], [7.682, 2.956, 18.343], [7.831, 1.377, 21.924], [0.832, 2.627, 23.507], [0.797, 1.727, 19.771], [2.583, 9.025, 23.938], [9.16, 0.135, 13.284], [0.834, 4.099, 22.118], [0.828, 1.376, 21.922], [2.583, 3.776, 23.936], [9.581, 6.582, 23.876], [7.829, 6.627, 21.922], [2.546, 5.535, 20.281], [10.458, 9.372, 14.231], [6.08, 6.584, 23.876], [9.582, 3.773, 23.93], [6.13, 7.972, 19.879], [2.585, 10.463, 22.41], [4.319, 7.535, 15.973], [6.082, 1.335, 23.879], [6.082, 5.214, 22.405], [0.85, 0.246, 18.327], [9.681, 5.476, 20.018], [7.861, 6.883, 19.762], [6.166, 9.557, 18.402], [7.832, 9.35, 22.118], [6.082, 10.464, 22.409], [9.583, 9.022, 23.93], [6.083, 3.775, 23.933], [7.821, 1.626, 19.867], [4.33, 6.625, 21.919], [5.16, 6.393, 14.126], [6.056, 5.489, 20.301], [1.285, 5.708, 17.965], [6.048, 2.753, 20.225], [4.332, 4.098, 22.119], [4.332, 7.876, 23.506], [8.855, 3.776, 16.211], [8.303, 8.139, 14.154], [7.833, 2.628, 23.507], [9.628, 9.536, 18.614], [2.525, 9.495, 18.467], [4.332, 9.348, 22.12], [2.603, 2.785, 19.78], [4.288, 1.571, 19.865], [4.339, 6.838, 19.758], [9.584, 10.463, 22.407], [0.836, 9.35, 22.12], [2.583, 5.213, 22.406], [7.832, 4.1, 22.117], [4.103, 0.318, 18.208], [7.692, 5.507, 18.29], [4.308, 5.415, 18.296], [9.604, 9.343, 16.154], [7.925, 8.286, 18.022], [9.582, 1.331, 23.879], [0.831, 6.624, 21.922], [9.662, 0.247, 20.301], [0.724, 8.147, 18.15], [6.417, 7.645, 15.948], [6.083, 0.1, 16.676], [2.574, 4.107, 18.188], [6.192, 3.24, 16.159], [1.228, 7.13, 16.381], [5.988, 0.19, 20.15], [4.937, 1.657, 16.548], [2.813, 3.474, 16.603], [4.352, 8.873, 14.525], [3.647, 0.095, 13.62], [3.74, 1.303, 15.064], [2.484, 8.648, 16.511], [9.521, 2.755, 19.936], [9.626, 6.553, 16.466], [0.7, 7.578, 14.628], [7.344, 1.151, 11.137], [8.332, 7.801, 16.021], [2.778, 6.232, 15.886], [4.56, 2.834, 18.24], [1.397, 1.334, 11.798], [7.664, 2.313, 14.165], [6.07, 4.181, 18.716], [4.512, 8.194, 17.962], [7.502, 0.832, 13.036], [6.119, 8.26, 13.37]]}, "structure_after_r2SCAN": {"cell_angstrom": [10.5, 10.5, 29.0], "elements": "O O O O Si O O Si O O O Si O O Si O O Si O O O O O O O O O O Si O Si O Si O O Si O Si O O O O Si O Si O O Si O O Si Si Si O O Si O O O O O Si Si O Si Si O Si Si Si O O O O O O O O O O Hf Hf Hf Hf Hf O Hf O O Hf Hf O O O O O O O O Hf O O O Hf Hf O Hf O O Hf Hf O Hf O O Hf O O O O O O Hf O O Hf Hf Hf O O Hf Hf Hf O Hf O O O O O O O O O O O O Nb O Nb O Zr O O Zr O O O O O O Nb O O O O Zr O Nb Zr", "tags": "01000010101100001000110010110110011101110110101010101000111111100011011021212121222121112212122222112212122111122221211112211211211122221111122111111111111111111111111111", "positions_angstrom": [[1.927, 1.31, 7.458], [6.923, 9.405, 11.675], [3.949, 4.829, 5.687], [0.362, 1.265, 5.337], [1.901, 1.433, 5.825], [4.692, 8.739, 5.203], [6.654, 6.363, 12.098], [2.369, 4.428, 5.817], [0.756, 3.088, 17.765], [0.579, 6.617, 7.261], [0.076, 6.474, 11.639], [5.94, 5.276, 13.2], [9.398, 4.539, 7.038], [5.057, 4.369, 7.888], [8.849, 8.543, 5.883], [2.846, 0.21, 5.311], [0.477, 9.148, 11.737], [0.757, 1.27, 8.574], [10.086, 7.746, 5.161], [2.122, 8.178, 5.682], [6.236, 10.246, 13.898], [7.216, 4.862, 14.099], [7.41, 8.107, 5.25], [7.438, 3.297, 8.263], [5.359, 2.848, 10.04], [5.612, 6.641, 6.496], [4.47, 8.128, 9.486], [2.265, 7.515, 10.67], [5.364, 5.053, 6.457], [8.616, 4.906, 11.098], [1.494, 2.755, 11.065], [6.166, 9.104, 7.321], [8.04, 3.655, 6.786], [0.543, 3.9, 11.683], [0.092, 5.13, 9.369], [8.853, 8.308, 9.052], [9.86, 1.13, 7.77], [1.364, 10.399, 11.094], [3.053, 3.088, 11.228], [0.968, 2.555, 9.53], [2.357, 2.89, 5.263], [8.248, 9.749, 9.415], [7.442, 5.962, 10.717], [6.804, 4.389, 5.976], [7.489, 3.576, 15.09], [1.598, 4.3, 7.272], [2.941, 9.953, 11.115], [5.981, 8.136, 6.013], [4.9, 1.369, 12.198], [1.528, 5.65, 5.062], [4.647, 2.795, 11.515], [9.491, 1.085, 6.183], [6.083, 3.846, 9.023], [8.904, 10.156, 5.731], [3.611, 9.394, 7.509], [0.962, 7.053, 5.743], [5.228, 4.055, 12.421], [10.372, 8.032, 9.523], [7.96, 7.21, 9.851], [0.934, -0.01, 9.545], [6.386, 5.204, 9.82], [7.008, 10.293, 10.32], [3.609, 8.42, 10.831], [8.875, 8.168, 7.457], [4.966, 9.235, 8.4], [0.256, 5.11, 7.776], [4.507, 8.358, 12.122], [10.209, 5.058, 10.944], [3.306, 9.262, 5.909], [0.677, 7.733, 10.873], [5.64, 10.357, 9.402], [8.444, 2.309, 5.963], [2.633, 6.553, 23.431], [2.637, 0.203, 19.874], [2.629, 1.304, 23.434], [1.761, 10.124, 13.812], [6.13, 8.993, 23.49], [9.621, 8.037, 19.642], [4.378, 1.343, 21.48], [2.665, 8.026, 19.442], [9.631, 5.182, 21.96], [4.381, 2.597, 23.064], [0.882, 7.845, 23.061], [9.463, 4.204, 17.782], [7.88, 7.846, 23.061], [8.09, 0.271, 18.005], [0.935, 6.759, 19.368], [7.804, 3.101, 17.995], [7.88, 1.346, 21.479], [0.881, 2.595, 23.062], [0.805, 1.636, 19.361], [2.631, 8.994, 23.493], [9.068, 0.212, 13.235], [0.882, 4.067, 21.673], [0.877, 1.345, 21.478], [2.631, 3.745, 23.491], [9.629, 6.55, 23.432], [7.878, 6.596, 21.477], [2.667, 5.483, 19.727], [10.452, 9.422, 14.008], [6.129, 6.552, 23.431], [9.631, 3.741, 23.485], [6.235, 8.016, 19.494], [2.633, 10.432, 21.965], [4.295, 7.285, 15.903], [6.13, 1.304, 23.434], [6.13, 5.182, 21.96], [0.855, 0.197, 17.879], [9.706, 5.471, 19.611], [7.925, 6.891, 19.364], [6.33, 9.637, 17.963], [7.88, 9.319, 21.674], [6.131, 10.432, 21.964], [9.631, 8.99, 23.485], [6.131, 3.744, 23.488], [7.891, 1.687, 19.422], [4.378, 6.594, 21.474], [5.05, 6.33, 14.013], [6.092, 5.505, 19.849], [1.153, 5.583, 17.616], [6.106, 2.741, 19.709], [4.38, 4.067, 21.674], [4.38, 7.844, 23.062], [8.885, 3.743, 15.842], [8.352, 8.065, 13.923], [7.881, 2.597, 23.062], [9.696, 9.51, 18.201], [2.588, 9.534, 18.052], [4.381, 9.317, 21.675], [2.501, 2.798, 19.513], [4.283, 1.673, 19.451], [4.458, 6.982, 19.334], [9.632, 10.432, 21.962], [0.884, 9.318, 21.675], [2.631, 5.182, 21.961], [7.88, 4.068, 21.672], [3.627, 0.787, 17.682], [7.76, 5.626, 17.79], [4.59, 5.922, 17.584], [9.633, 9.215, 15.901], [7.994, 8.295, 17.645], [9.631, 1.3, 23.434], [0.88, 6.593, 21.477], [9.71, 0.231, 19.882], [0.735, 8.078, 17.762], [6.456, 7.685, 15.643], [5.886, 0.523, 16.588], [2.449, 4.034, 17.88], [6.127, 3.501, 16.037], [1.192, 7.029, 15.985], [5.95, 0.209, 19.647], [4.598, 1.983, 16.228], [2.857, 3.448, 16.252], [4.411, 8.816, 14.546], [3.742, -0.123, 13.454], [3.76, 1.393, 14.598], [2.535, 8.441, 16.23], [9.624, 2.772, 19.524], [9.696, 6.357, 16.146], [0.661, 7.574, 14.284], [7.448, 1.221, 10.978], [8.383, 7.632, 15.754], [2.68, 6.072, 15.511], [4.386, 3.24, 18.065], [1.194, 1.325, 11.798], [7.399, 2.328, 14.018], [6.159, 4.268, 18.218], [4.527, 8.564, 17.69], [7.369, 0.818, 12.889], [6.174, 8.256, 13.423]]}, "run_times": ["melt and quench of 2 cells with the learned potential PET-MAD, 64 runs (170 atoms): 2,002 to 7,638 s each on 4 vCPUs (AMD EPYC, Intel Xeon).", "r²SCAN relaxation, 128 runs (170 atoms): 120 to 1,322 s each on 16 vCPUs (AMD EPYC, Intel Xeon).", "HSE06 single point, 4 runs (170 atoms): 693 to 792 s each on 16 vCPUs (AMD EPYC)."]}